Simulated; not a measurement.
{"formula": "Ru2PdPt3", "space_group": "P4/mmm", "property": "magnetic ground state among collinear orders", "method": {"name": "r²SCAN", "program": "dft", "known_error": "On metals with no moment on V to Ni or in an f shell in our tests, it told rightly whether a magnet has a net moment or is an antiferromagnet in 4 of 7, gave moments to 7 of 18 that have no magnetic order, and made weak magnets' moments several times too large. Its competing phases and elements may have used any of our builds. Put on one zero, their energies agreed within 0.13 meV per atom in nine of ten, but about one magnetic run in fifty ended in another state."}, "notes": ["The moments are spins alone, and a site's is that within a sphere whose radius is about 0.4 of its atom's shortest bond.", "A label such as Pt1 counts that element's sites, in the structure's order.", "The polarisation is averaged over about 0.1 eV."], "caution": "Some of these results are doubtful; see the notes after them.", "values": {"magnetic_order": "ferromagnetic", "kind_of_order_is_decided_in_this_method": true, "net_moment_μB_per_formula_unit": 1.69, "magnetisation_T": 0.22, "site_moments_μB": {"Ru": 0.55, "Pd": 0.11, "Pt1": 0.21, "Pt2": 0.14}, "spin_polarisation_at_fermi_level_percent": 24, "list_of_orders": [{"order": "spins opposed in all of the Ru–Ru pairs at 3.91 Å (0.3 μB on Ru and no moment on Pt)", "energy_meV_per_magnetic_atom": -0.4}, {"order": "parallel spins", "energy_meV_per_magnetic_atom": 0}, {"order": "no moments", "energy_meV_per_magnetic_atom": 1.5}]}, "structure": {"cell": {"a": 2.733, "c": 11.755}, "sites": [["Ru", "2g", 0, 0, 0.3337], ["Pd", "1a", 0, 0, 0], ["Pt", "1d", 0.5, 0.5, 0.5], ["Pt", "2h", 0.5, 0.5, 0.1747]], "relaxed_in": "r²SCAN", "starting_structure": "a calculated one from the Alexandria database"}, "ground_state": {"method": "r²SCAN", "program": "dft", "energy_above_hull_meV_per_atom": 51}, "notes_on_the_results": {"notes": ["By their coarse meshes of k-points, the list's energies can be several meV off.", "DFT often gives a metal weak moments that the real one lacks, so this one's may not be real.", "This is the lowest state found from 14 collinear starts. The list's distances and energies, per Ru, are from rougher runs with fewer k-points, on the structure relaxed from parallel spins. With the two compared states relaxed and with the full k-points, the best other state lies 4.7 meV per Ru higher.", "Its bands and formation energy have no values with spin–orbit coupling, since the further runs for that didn't find the crystal's magnetic state again.", "The sizes of their spin moments in μB with the coupling, and in brackets without it, are: Ru 0.00 (0.22), net 0.00 (0.75) per formula unit.", "The ground state leaves out spin–orbit coupling, which is strong on Ru, and can change or remove the moments, and with them the order and any gap."]}}